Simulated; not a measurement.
{"title": "First ligand exchange, on hydroxylated monoclinic ZrO₂(-111), with 4.5 bridging OH per nm²: Ti(NMe₂)₄ binds at O–H and loses NMe₂ as HNMe₂", "sort": "first ligand exchange", "process": "Steps of this sort occur in a precursor's half-cycle of atomic layer deposition. These molecules and this surface are one of many combinations that were calculated for comparison, and need not be a working process.", "equation": "O–H* + Ti(NMe₂)₄ → O–Ti(NMe₂)₃* + HNMe₂", "notation": "A star marks what is bound to the surface. NMe₂ is dimethylamido.", "surface": "hydroxylated monoclinic ZrO₂(-111), with 4.5 bridging OH per nm²", "molecules": ["Ti(NMe₂)₄, tetrakis(dimethylamido)titanium (TDMAT)", "HNMe₂, dimethylamine"], "series": [{"series": "on several surfaces: Ti(NMe₂)₄ binds at X–H and loses NMe₂ as HNMe₂", "what_changes": "the surface", "here": "hydroxylated monoclinic ZrO₂(-111), with 4.5 bridging OH per nm²"}, {"series": "on hydroxylated monoclinic ZrO₂(-111), with 4.5 bridging OH per nm²: M(NMe₂)₄ binds at O–H and loses NMe₂ as HNMe₂", "what_changes": "the central atom M", "here": "Ti"}, {"series": "on hydroxylated monoclinic ZrO₂(-111), with 4.5 bridging OH per nm²: TiL₄ binds at O–H and loses L as HL", "what_changes": "the ligand L", "here": "NMe₂"}], "method": {"slab": "The slab was cut from the bulk crystal, with 3 trilayers, of which the lowest is held. Water was split on it, at places that were sought with the learned potential PET-MAD and ranked in r²SCAN+rVV10. Its back has the same ending, which is held too. The cell has r²SCAN+rVV10's own lattice constants. Every OH bridges two Zr, whereas half of those on the like face of HfO₂ are terminal, so the two differ in their sites as well as their cation. For this record DFT relaxed all but the 45 held atoms of the slab's 126 (Zr₃₆H₁₂O₇₈), in a periodic cell of 11.97 by 12.18 Å at 114° (1.33 nm²) that is 30 Å high.", "dft": "Plane-wave PAW DFT in our DFT code, with a cutoff of 540 eV (around which the plane waves fade out), the Γ point alone, Gaussian smearing of 0.01 eV and a dipole correction. Each gas is one molecule in a box, at the same cutoff. Structures were converged on r²SCAN+rVV10's own forces, to 0.03 eV/Å unless a doubt says otherwise, by our optimiser, in which a learned potential only chooses the next point. Each energy is then a single point with a search for lower electronic states, magnetic ones included. The values in HSE06-D3(BJ), rev-vdW-DF2, RPBE and ωB97M-V are such single points on r²SCAN+rVV10's structures, and not those methods' own minima or saddles. RPBE has no dispersion term, so can put a state that dispersion binds, as it does a large adsorbed molecule, far too high.", "search": "Paths were searched with the potential PET-MAD (PET-MAD-S 1.6, learned from r²SCAN without spin), with D3(BJ) added. From 22 choices of reacting atoms it relaxed 282 poses with the bonds half made, tried to climb from 35 of them to saddles, and drove the bonds from 20 other starts, and found 45 paths, repeats included. The choices were of these sorts: at an OH bonded to two Zr, with that group's own hydrogen; at an O atom bonded to three Zr, with the proton of a neighbour, an OH bonded to two Zr; at an OH bonded to two Zr, with that group's own hydrogen, from a start that also touches an O atom bonded to three Zr. A second learned potential made 185 further searches for saddles and relaxed 200 poses of the adsorbed gas. The path that is given began as the second potential's proposal. 8 of the lowest paths were then tried in DFT. The record gives one that runs downhill from the gas if there is one, and otherwise the lowest, preferring those without side reactions. Each saddle has a negative curvature in DFT, and was followed down on both sides. A lower path, or another reaction altogether, may exist. Any barrier between the gas and the path's start wasn't searched for in DFT.", "zero_point_terms": "They are harmonic, from the vibrations of 20 atoms at and around the reacting bonds, with all the others held. Each is for r²SCAN+rVV10's own states, and needn't suit a method whose value is between others. None is given for a value whose free molecule isn't wholly among those atoms.", "warnings": "The optimiser's points go through the program's interface for dynamics, which can warn of a trajectory's energy whenever the search jumps to an unrelated structure. A real change of electronic state at a given structure shows against its single point, and is then listed as a doubt."}, "known_errors": ["This sort of step missed our check against measurements. Against 4 measured apparent activation energies, of silanes with silica's OH and of water with Al–CH₃, with zero-point terms added, r²SCAN+rVV10 was off by 0.27 eV on average (31% of their mean size), and too low in 2. On the same structures the error was 0.26 eV (30%) in HSE06-D3(BJ), 0.28 eV (33%) in rev-vdW-DF2, 0.48 eV (56%) in RPBE. Of 5 differences over 0.3 eV between those cases, r²SCAN+rVV10 had the right sign in 3, and was off by 0.45 eV (55%) on average. One reference was measured in supercritical CO₂, and one is our slope through two measured rates. No barrier of a metal precursor, or on a nitride, was checked. As a rough test of energies, one molecule's ligand exchanges in r²SCAN+rVV10 released this share of a whole cycle's measured heat, which includes the film's condensation: 72% for Al₂O₃.", "In 97 random steps of this kind, searched with one potential, a second search with twice the tries found a path more than 0.1 eV lower, or one with no barrier, in 16, where barriers averaged 0.9 eV. Three slower ones hadn't ended, and neither search can find a mechanism that wasn't among its routes.", "On our structures, mostly of non-metals, VASP's single points repeated 133 of r²SCAN+rVV10's barriers to 0.008 eV on average (1% of their mean size), and 159 reaction energies to 0.012 eV (1%). A finer k-mesh moved such values by under 0.01 eV on average (under 1%), and by 0.17 eV at most.", "Energies are electronic ones, extrapolated to no smearing, with no zero-point, thermal or entropy terms and no spin–orbit coupling. They hold for this slab and coverage, and the slab's size wasn't varied for this case."], "reacting_bonds": {"site_and_mechanism": "at an O atom bonded to three Zr, with the proton of a neighbour, an OH bonded to two Zr", "bonds_to_form": ["H121–N138", "Ti127–O110"], "bonds_to_break": ["O115–H121"], "bonds_free_to_break_or_stay": ["Ti127–N138"]}, "outcome": "One saddle was found on the path.", "values": [{"quantity": "barrier", "definition": "The energy of the saddle less that of the path's start.", "eV": {"r²SCAN+rVV10": 0.19, "HSE06-D3(BJ)": 0.22, "rev-vdW-DF2": 0.16, "RPBE": 0.26, "ωB97M-V": 0.31}, "agreement": "The slab's 4 methods with dispersion span 0.15 eV, or 79% of r²SCAN+rVV10's value.", "zero_point_term_to_add_eV": {"r²SCAN+rVV10": -0.09}}, {"quantity": "saddle's energy from the gas", "definition": "The energy of the saddle less that of the reactants apart. It's negative where the saddle lies below the gas's level.", "eV": {"r²SCAN+rVV10": -1.55, "HSE06-D3(BJ)": -1.75, "rev-vdW-DF2": -1.1, "RPBE": 2.05, "ωB97M-V": -1.51}, "agreement": "The slab's 4 methods with dispersion agree on the sign, and span 0.65 eV, or 42% of r²SCAN+rVV10's value. RPBE, without dispersion, has the opposite sign to r²SCAN+rVV10."}, {"quantity": "reverse barrier", "definition": "The energy of the saddle less that of the path's end.", "eV": {"r²SCAN+rVV10": 0.23, "HSE06-D3(BJ)": 0.27, "rev-vdW-DF2": 0.25, "RPBE": 0.41, "ωB97M-V": 0.31}, "agreement": "The slab's 4 methods with dispersion span 0.08 eV, or 35% of r²SCAN+rVV10's value.", "zero_point_term_to_add_eV": {"r²SCAN+rVV10": -0.16}}, {"quantity": "largest rise", "definition": "Each method's own largest rise from one state to a later one, between the reactants and the products, among the states that it calculated. In r²SCAN+rVV10 it's from the path's start to the saddle.", "eV": {"r²SCAN+rVV10": 0.19, "HSE06-D3(BJ)": 0.22, "rev-vdW-DF2": 0.16, "RPBE": 2.05, "ωB97M-V": 0.31}, "agreement": "The slab's 4 methods with dispersion span 0.15 eV, or 79% of r²SCAN+rVV10's value.", "zero_point_term_to_add_eV": {"r²SCAN+rVV10": -0.09}}, {"quantity": "adsorption energy", "definition": "The energy of the path's start less that of the reactants apart. It's negative where the gas binds. The value includes a change of the surface's own, in which Zr105–O118 parted. Only places near the reacting sites were searched.", "eV": {"r²SCAN+rVV10": -1.74, "HSE06-D3(BJ)": -1.97, "rev-vdW-DF2": -1.26, "RPBE": 1.79, "ωB97M-V": -1.82}, "agreement": "The slab's 4 methods with dispersion agree on the sign, and span 0.71 eV, or 41% of r²SCAN+rVV10's value. RPBE, without dispersion, has the opposite sign to r²SCAN+rVV10."}, {"quantity": "reaction energy", "definition": "The energy of the products apart less that of the reactants apart. It's negative where the step releases energy. The surface after was relaxed from this path's end, and may not be in its lowest form.", "eV": {"r²SCAN+rVV10": -1.61, "HSE06-D3(BJ)": -1.99, "rev-vdW-DF2": -1.3, "RPBE": 0.5, "ωB97M-V": -1.69}, "agreement": "The slab's 4 methods with dispersion agree on the sign, and span 0.69 eV, or 43% of r²SCAN+rVV10's value. RPBE, without dispersion, has the opposite sign to r²SCAN+rVV10."}, {"quantity": "reaction energy to the lowest product found", "definition": "The same equation's energy, to the lowest product of a separate search over sites and conformers, which a learned potential proposed and DFT relaxed. No path to that product was calculated. This case's series take this value. Its route or site, before it relaxed: at an OH bonded to two Zr, with that group's own hydrogen, from a start that also touches an O atom bonded to three Zr. In it O107 is bonded to Ti127, Zr103, Zr100 and Zr97; O119 is bonded to Ti127 and Zr97; Ti127 is bonded to O119, N156, N147, N129 and O107.", "eV": {"r²SCAN+rVV10": -2.95, "HSE06-D3(BJ)": -3.28, "rev-vdW-DF2": -2.51, "RPBE": -0.68, "ωB97M-V": -3.12}, "agreement": "The slab's 4 methods with dispersion agree on the sign, and span 0.77 eV, or 26% of r²SCAN+rVV10's value. RPBE, without dispersion, has the same sign as r²SCAN+rVV10."}, {"quantity": "reaction energy before anything leaves", "definition": "The energy of the path's end less that of the reactants apart.", "eV": {"r²SCAN+rVV10": -1.78, "HSE06-D3(BJ)": -2.02, "rev-vdW-DF2": -1.34, "RPBE": 1.64, "ωB97M-V": -1.83}, "agreement": "The slab's 4 methods with dispersion agree on the sign, and span 0.68 eV, or 38% of r²SCAN+rVV10's value. RPBE, without dispersion, has the opposite sign to r²SCAN+rVV10."}, {"quantity": "desorption energy of what leaves", "definition": "The energy of the products apart less that of the path's end. It includes the surface's relaxation afterwards, and no barrier to it was searched for.", "eV": {"r²SCAN+rVV10": 0.17, "HSE06-D3(BJ)": 0.03, "rev-vdW-DF2": 0.04, "RPBE": -1.14, "ωB97M-V": 0.13}, "agreement": "The slab's 4 methods with dispersion agree on the sign, and span 0.14 eV, or 82% of r²SCAN+rVV10's value. RPBE, without dispersion, has the opposite sign to r²SCAN+rVV10.", "zero_point_term_to_add_eV": {"r²SCAN+rVV10": -0.08}}], "rate_constants": {"about": "log₁₀ of rates in s⁻¹ over one saddle at one site, by harmonic transition-state theory. Each takes its method's energies, and r²SCAN+rVV10's quantum vibrations of the atoms that the zero-point terms cover, with those under 50 cm⁻¹ raised to that. The spread is that of the methods with dispersion. It isn't the whole error, since tunnelling, other paths, anharmonic motion and the other atoms' entropy are left out. None is given where a barrier is too low for the theory, or from a molecule that the method binds by under 3kT. They haven't been checked against measurements, and aren't rates of growth or etching.", "tables": [{"of": "From the path's start over the saddle. The molecule can desorb instead, so this doesn't rank gases by how readily they react.", "rates": [{"celsius": 100, "log10_per_second": {"r²SCAN+rVV10": 11.4, "HSE06-D3(BJ)": 10.9, "rev-vdW-DF2": 11.7, "RPBE": null, "ωB97M-V": 9.7}, "spread_in_decades": 2.0}, {"celsius": 200, "log10_per_second": {"r²SCAN+rVV10": 11.7, "HSE06-D3(BJ)": 11.3, "rev-vdW-DF2": 11.9, "RPBE": null, "ωB97M-V": 10.3}, "spread_in_decades": 1.6}, {"celsius": 300, "log10_per_second": {"r²SCAN+rVV10": 11.8, "HSE06-D3(BJ)": 11.6, "rev-vdW-DF2": 12.1, "RPBE": null, "ωB97M-V": 10.8}, "spread_in_decades": 1.3}, {"celsius": 400, "log10_per_second": {"r²SCAN+rVV10": 12.0, "HSE06-D3(BJ)": 11.7, "rev-vdW-DF2": 12.2, "RPBE": null, "ωB97M-V": 11.1}, "spread_in_decades": 1.1}]}]}, "states": {"about": "All of these are r²SCAN+rVV10's, unless a key names another method. An atom's number is its place in the cell, and a bonded neighbour is any atom within about 1.3 times the sum of the covalent radii, which at a saddle can be a mere contact. Energies count from the surface before the step, with any arriving gas far away. An imaginary wavenumber is from DFT's curvature along a direction that the optimiser's model gave, so its size is a lower limit. Stiff vibrations are the harmonic ones above 1300 cm⁻¹, of the atoms around the reacting bonds alone. A slab's gap and edges are those of the whole thin slab at its k-points, surface states and underside included, so they aren't the material's own. Where a molecule has no bound empty level, its LUMO is a state of its box. The dipole is the whole cell's, and is positive where its positive end is on top.", "in_order": [{"state": "the surface before the step", "is": "a minimum", "lengths_Å": {"O115–H121": 0.96}, "stiff_vibrations_per_cm": [3809], "bonded_neighbours_Å": {"O110": "Zr97 2.08, Zr101 2.22, Zr105 2.27", "O115": "H121 0.96, Zr92 2.22, Zr105 2.22", "H121": "O115 0.96"}, "bader_charges_e": {"O110": -1.35, "O115": -1.28, "H121": 0.57}, "gap_eV": {"r²SCAN+rVV10": 4.43, "HSE06-D3(BJ)": 5.56}, "band_edges_from_the_vacuum_eV": {"r²SCAN+rVV10": {"highest_filled": -6.52, "lowest_empty": -2.09}, "HSE06-D3(BJ)": {"highest_filled": -7.22, "lowest_empty": -1.67}}, "dipole_e_Å": 0.0}, {"state": "the arriving gas", "is": "a molecule of TiC₈H₂₄N₄", "lengths_Å": {"Ti127–N138": 1.91}, "bonded_neighbours_Å": {"Ti127": "N138 1.91, N147 1.91, N156 1.91, N129 1.91", "N138": "C137 1.44, C139 1.45, Ti127 1.91"}, "bader_charges_e": {"Ti127": 2.07, "N138": -1.22}, "homo_lumo_gap_eV": {"r²SCAN+rVV10": 3.46, "HSE06-D3(BJ)": 4.55}}, {"state": "the path's start", "is": "a minimum", "energy_eV": -1.74, "lengths_Å": {"H121–N138": 1.88, "Ti127–O110": 2.24, "O115–H121": 0.99, "Ti127–N138": 1.98}, "bonded_neighbours_Å": {"O110": "Zr97 2.17, Zr105 2.39, Zr101 2.41, Ti127 2.24", "O115": "H121 0.99, Zr92 2.11, Zr105 2.24", "H121": "O115 0.99", "Ti127": "N156 1.95, N138 1.98, N129 2.01, N147 2.07, O110 2.24, C148 2.65", "N138": "C139 1.45, C137 1.46, Ti127 1.98"}, "bader_charges_e": {"O110": -1.37, "O115": -1.31, "H121": 0.6, "Ti127": 2.11, "N138": -1.19, "sum over the atoms from the gas": 0.1}, "gap_eV": {"r²SCAN+rVV10": 2.44, "HSE06-D3(BJ)": 3.54}, "dipole_e_Å": 0.4, "other_bonds_since_the_reactants": "Zr101–N147 and Zr105–N129 formed, and Zr105–O118 parted"}, {"state": "the saddle", "is": "a saddle", "energy_eV": -1.55, "lengths_Å": {"H121–N138": 1.32, "Ti127–O110": 2.06, "O115–H121": 1.21, "Ti127–N138": 2.13}, "angles_deg": {"O115–H121–N138": 175, "Ti127–N138–H121": 88, "N138–Ti127–O110": 85}, "imaginary_wavenumber_per_cm": 922, "bonded_neighbours_Å": {"O110": "Ti127 2.06, Zr97 2.19, Zr101 2.44, Zr105 2.47", "O115": "H121 1.21, Zr92 2.05, Zr105 2.17", "H121": "O115 1.21, N138 1.32", "Ti127": "N156 1.95, N129 2.00, N147 2.05, N138 2.13, O110 2.06, C148 2.66", "N138": "H121 1.32, C139 1.46, C137 1.47, Ti127 2.13"}, "bader_charges_e": {"O110": -1.34, "O115": -1.3, "H121": 0.56, "Ti127": 2.12, "N138": -1.18}, "gap_eV": {"r²SCAN+rVV10": 2.44, "HSE06-D3(BJ)": 3.53}, "dipole_e_Å": 0.48, "other_bonds_since_the_reactants": "Zr101–N147 and Zr105–N129 formed, and Zr105–O118 parted"}, {"state": "the path's end", "is": "a minimum", "energy_eV": -1.78, "lengths_Å": {"H121–N138": 1.05, "Ti127–O110": 1.97, "O115–H121": 1.73, "Ti127–N138": 2.32}, "bonded_neighbours_Å": {"O110": "Ti127 1.97, Zr97 2.17, Zr101 2.54, Zr105 2.58", "O115": "Zr92 1.99, Zr105 2.07", "H121": "N138 1.05", "Ti127": "N156 1.96, N129 1.99, N147 2.03, N138 2.32, O110 1.97, C148 2.66", "N138": "H121 1.05, C139 1.47, C137 1.48, Ti127 2.32"}, "bader_charges_e": {"O110": -1.32, "O115": -1.27, "H121": 0.47, "Ti127": 2.13, "N138": -1.14}, "gap_eV": {"r²SCAN+rVV10": 2.39, "HSE06-D3(BJ)": 3.5}, "dipole_e_Å": 0.6, "other_bonds_since_the_reactants": "Zr101–N147 and Zr105–N129 formed, and Zr105–O118 parted"}, {"state": "the surface after the step", "is": "a minimum", "lengths_Å": {"Ti127–O110": 1.85}, "bonded_neighbours_Å": {"O110": "Ti127 1.85, Zr97 2.20, Zr101 2.41, Zr105 2.50", "O115": "Zr92 1.96, Zr105 2.03", "Ti127": "O110 1.85, N156 1.88, N147 1.95, N129 1.99"}, "bader_charges_e": {"O110": -1.29, "O115": -1.24, "Ti127": 2.1}, "gap_eV": {"r²SCAN+rVV10": 2.85, "HSE06-D3(BJ)": 4.02}, "band_edges_from_the_vacuum_eV": {"r²SCAN+rVV10": {"highest_filled": -5.41, "lowest_empty": -2.56}, "HSE06-D3(BJ)": {"highest_filled": -6.02, "lowest_empty": -2.01}}, "dipole_e_Å": 0.42, "other_bonds_since_the_reactants": "Zr101–N147 and Zr105–N129 formed, and Zr105–O118 parted"}, {"state": "the leaving gas", "is": "a molecule of C₂H₇N", "lengths_Å": {"H121–N138": 1.01}, "bonded_neighbours_Å": {"H121": "N138 1.01", "N138": "H121 1.01, C139 1.45, C137 1.45"}, "bader_charges_e": {"H121": 0.34, "N138": -1.03}, "homo_lumo_gap_eV": {"r²SCAN+rVV10": 5.14, "HSE06-D3(BJ)": 5.59}}]}, "structures": {"about": "Positions in Å of the reacting groups and the atoms that hold them, with the vacuum along +z. The slab is periodic in its plane, so two bonded atoms may be printed a cell apart. The minima and saddles are r²SCAN+rVV10's.", "the path's start": "Zr92 7.21 -1.92 14.00; Zr97 7.80 2.09 14.34; Zr101 4.59 3.31 14.58; Zr105 4.37 -0.23 14.77; O110 5.96 1.47 15.30; O115 6.13 -1.26 15.69; H121 6.54 -0.69 16.38; Ti127 5.33 1.38 17.45; C128 4.14 -1.34 17.88; N129 3.96 -0.07 17.18; C130 2.56 0.35 17.37; H131 4.00 -1.21 18.96; H132 3.40 -2.07 17.53; H133 5.12 -1.77 17.68; H134 1.88 -0.15 16.67; H135 2.43 1.42 17.22; H136 2.21 0.08 18.37; C137 6.99 -0.57 18.98; N138 6.98 0.37 17.86; C139 8.37 0.60 17.50; H140 7.72 -0.26 19.74; H141 6.02 -0.64 19.46; H142 7.29 -1.57 18.64; H143 8.48 1.36 16.74; H144 8.84 -0.33 17.16; H145 8.95 0.96 18.36; C146 3.61 3.94 17.52; N147 4.81 3.32 16.95; C148 6.00 3.95 17.52; H149 2.71 3.44 17.13; H150 3.56 5.00 17.25; H151 3.60 3.85 18.61; H152 6.86 3.26 17.46; H153 6.29 4.85 16.97; H154 5.85 4.19 18.57; C155 3.78 1.75 20.08; N156 5.03 1.71 19.35; C157 6.11 2.06 20.26; H158 2.92 1.68 19.42; H159 3.71 0.93 20.81; H160 3.68 2.68 20.65; H161 7.07 2.06 19.75; H162 5.95 3.06 20.68; H163 6.16 1.36 21.11", "the saddle": "Zr92 7.18 -1.89 14.06; Zr97 7.83 2.11 14.34; Zr101 4.59 3.33 14.57; Zr105 4.39 -0.28 14.77; O110 5.99 1.50 15.37; O115 6.13 -1.20 15.67; H121 6.59 -0.60 16.60; Ti127 5.33 1.39 17.32; C128 4.10 -1.30 17.89; N129 3.93 -0.03 17.19; C130 2.54 0.42 17.39; H131 4.05 -1.16 18.98; H132 3.29 -1.99 17.62; H133 5.03 -1.78 17.61; H134 1.84 -0.11 16.73; H135 2.41 1.48 17.21; H136 2.22 0.18 18.41; C137 7.03 -0.73 18.83; N138 7.01 0.12 17.63; C139 8.40 0.44 17.34; H140 7.77 -0.36 19.54; H141 6.07 -0.76 19.33; H142 7.33 -1.75 18.55; H143 8.53 0.96 16.41; H144 9.00 -0.48 17.30; H145 8.84 1.09 18.11; C146 3.59 3.92 17.56; N147 4.78 3.33 16.95; C148 5.98 3.97 17.48; H149 2.69 3.45 17.16; H150 3.54 4.99 17.32; H151 3.59 3.80 18.65; H152 6.85 3.29 17.41; H153 6.25 4.87 16.93; H154 5.86 4.22 18.54; C155 4.13 1.65 20.10; N156 5.30 1.68 19.25; C157 6.46 2.04 20.04; H158 3.21 1.52 19.53; H159 4.19 0.83 20.83; H160 4.03 2.58 20.68; H161 7.36 2.07 19.43; H162 6.34 3.03 20.51; H163 6.62 1.32 20.86", "the path's end": "Zr92 7.16 -1.87 14.08; Zr97 7.85 2.11 14.33; Zr101 4.59 3.36 14.56; Zr105 4.41 -0.32 14.78; O110 6.09 1.51 15.46; O115 6.07 -1.23 15.62; H121 6.97 -0.46 16.89; Ti127 5.38 1.43 17.29; C128 4.20 -1.26 17.92; N129 3.99 0.01 17.22; C130 2.59 0.42 17.42; H131 4.14 -1.12 19.00; H132 3.41 -1.97 17.64; H133 5.14 -1.71 17.63; H134 1.91 -0.16 16.79; H135 2.43 1.47 17.20; H136 2.28 0.22 18.45; C137 7.20 -0.73 18.91; N138 7.25 0.12 17.71; C139 8.66 0.50 17.51; H140 7.86 -0.32 19.67; H141 6.20 -0.79 19.32; H142 7.56 -1.74 18.67; H143 8.81 1.08 16.61; H144 9.29 -0.40 17.47; H145 9.00 1.12 18.34; C146 3.56 3.89 17.56; N147 4.76 3.34 16.95; C148 5.94 4.03 17.47; H149 2.67 3.40 17.16; H150 3.48 4.96 17.33; H151 3.56 3.77 18.65; H152 6.83 3.38 17.38; H153 6.17 4.94 16.91; H154 5.82 4.27 18.53; C155 4.31 1.62 20.10; N156 5.46 1.71 19.23; C157 6.61 2.13 19.99; H158 3.39 1.43 19.55; H159 4.44 0.81 20.84; H160 4.16 2.55 20.67; H161 7.50 2.22 19.36; H162 6.44 3.11 20.46; H163 6.84 1.43 20.80"}, "run_times": ["search for the step's paths with the learned potential PET-MAD and D3(BJ) (163 atoms): 7,524 s on 16 vCPUs (AMD EPYC).", "first guesses at the step's saddles with the learned potential PET-MAD and D3(BJ) (163 atoms): 899 s on 16 vCPUs (AMD EPYC).", "searches for saddles and their ends with a learned potential, and not DFT, 3 runs (163 atoms): 34 to 360 s each on one shared H100.", "turning groups about their bonds, with no energies: 5 s on 4 vCPUs (AMD EPYC).", "relaxations with a learned potential, and not DFT, 2 runs (153 to 163 atoms): 46 to 59 s each on one shared H100.", "checks of the proposed structures with the learned potential PET-MAD and D3(BJ), 2 runs (163 atoms): 75 to 1,159 s each on 8 vCPUs (AMD EPYC, Intel Xeon).", "r²SCAN+rVV10 relaxation in our DFT code, with the learned potential PET-MAD choosing the steps, 9 runs (126 to 163 atoms): 37 to 697 s each on 16 vCPUs (AMD EPYC, Intel Xeon).", "r²SCAN+rVV10 single point in our DFT code, with a search for lower electronic states, 12 runs (126 to 163 atoms): 74 to 358 s each on 16 vCPUs (AMD EPYC, Intel Xeon, Intel Xeon 6975P-C).", "r²SCAN+rVV10 relaxation of a molecule in our DFT code, with the learned potential PET-MAD choosing the steps (37 atoms): 52 s on 16 vCPUs (AMD EPYC).", "r²SCAN+rVV10 single point of a molecule in our DFT code, with a search for lower electronic states (37 atoms): 44 s on 16 vCPUs (AMD EPYC).", "r²SCAN+rVV10 search for saddles and their ends in our DFT code, with the learned potential PET-MAD choosing the steps (163 atoms): 4,898 s on 16 vCPUs (Intel Xeon).", "search for the lowest product with the learned potential PET-MAD and D3(BJ) (163 atoms): 882 s on 16 vCPUs (AMD EPYC).", "r²SCAN+rVV10 relaxation of a molecule in our DFT code, with the learned potential PET-MAD choosing the steps, 2 runs (10 atoms): 29 s each on 8 vCPUs (AMD EPYC, Intel Xeon).", "r²SCAN+rVV10 single point of a molecule in our DFT code, with a search for lower electronic states, 2 runs (10 atoms): 22 to 33 s each on 8 vCPUs (AMD EPYC, Intel Xeon).", "rev-vdW-DF2 single point in our DFT code, with a search for lower electronic states, 2 runs (126 to 153 atoms): 42 to 269 s each on 16 vCPUs (AMD EPYC, Intel Xeon).", "RPBE single point in our DFT code, with a search for lower electronic states, 2 runs (126 to 153 atoms): 33 to 65 s each on 16 vCPUs (AMD EPYC, Intel Xeon).", "HSE06-D3(BJ) single point in our DFT code, with a search for lower electronic states (153 atoms): 24 s on one H100.", "ωB97M-V single point in our DFT code, with a search for lower electronic states (153 atoms): 64 s on one H100.", "rev-vdW-DF2 single point of a molecule in our DFT code, with a search for lower electronic states (37 atoms): 24 s on 16 vCPUs (AMD EPYC).", "RPBE single point of a molecule in our DFT code, with a search for lower electronic states (37 atoms): 13 s on 16 vCPUs (AMD EPYC).", "HSE06-D3(BJ) single point of a molecule in our DFT code, with a search for lower electronic states (37 atoms): 13 s on one H200.", "ωB97M-V single point of a molecule in our DFT code, with a search for lower electronic states (37 atoms): 21 s on one H200.", "rev-vdW-DF2 single point of a molecule in our DFT code, with a search for lower electronic states (10 atoms): 34 s on 8 vCPUs (Intel Xeon).", "RPBE single point of a molecule in our DFT code, with a search for lower electronic states (10 atoms): 21 s on 8 vCPUs (Intel Xeon).", "HSE06-D3(BJ) single point of a molecule in our DFT code, with a search for lower electronic states (10 atoms): 29 s on 8 vCPUs (Intel Xeon).", "ωB97M-V single point of a molecule in our DFT code, with a search for lower electronic states (10 atoms): 97 s on 8 vCPUs (Intel Xeon).", "HSE06-D3(BJ) single point in our DFT code, with a search for lower electronic states (126 atoms): 21 s on one H200.", "ωB97M-V single point in our DFT code, with a search for lower electronic states (126 atoms): 47 s on one H200.", "rev-vdW-DF2 single points on 4 structures in our DFT code, with a search for lower electronic states (163 atoms): 258 s on 16 vCPUs (AMD EPYC).", "RPBE single points on 4 structures in our DFT code, with a search for lower electronic states (163 atoms): 513 s on 16 vCPUs (Intel Xeon).", "HSE06-D3(BJ) single points on 4 structures in our DFT code, with a search for lower electronic states (163 atoms): 103 s on one H100.", "ωB97M-V single points on 4 structures in our DFT code, with a search for lower electronic states (163 atoms): 210 s on one H100.", "r²SCAN+rVV10 force constants by finite differences in our DFT code, 6 runs (37 to 163 atoms): 455 to 5,145 s each on 16 vCPUs (AMD EPYC, Intel Xeon).", "r²SCAN+rVV10 force constants by finite differences in our DFT code (10 atoms): 219 s on 8 vCPUs (Intel Xeon)."]}